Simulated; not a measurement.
{"film": "amorphous In–Ga–Zn oxide (In:Ga:Zn = 1:2:1)", "defect": "two H in an oxygen vacancy", "method": "Plane-wave PAW DFT in VASP 6.6.1, with the potentials In_d, Ga_d_GW, Zn, O and H, at 450 eV, in a periodic amorphous cell of about 72 metal atoms, made self-consistent at the one k-point (¼, ¼, ¼). Each run begins with a rough one in PBEsol, which in a charged cell gives a BRMIX warning, as it starts from neutral atoms. Every run is a single point at a structure that r²SCAN relaxed in our DFT code, in a cell that a learned potential had quenched. A defect's structure is a minimum from a search about one site. It needn't be the lowest there, nor its charge the stable one. The cell has one defect for about 100 O, and a uniform background cancels any charge. Its O are matched to the perfect film's by the least movement, which also names any vacant site, and a distance from the defect is from the nearest of that site and its H. r²SCAN and LAK are meta-GGAs, and HSE06 is a screened hybrid. A shift is a core electron's binding energy, as XPS sees it, less its element's mean in the perfect cell. An initial-state shift has no hole, and is that of the depth of r²SCAN's 1s level, for the metals too. A shift with the hole comes from the cost in total energy of taking an electron from one atom's O 1s, In 3d, Ga 2p or Zn 2p shell and out of the cell, while the valence electrons relax, without spin, and the atoms and the other core electrons are held. That cost less the 1s level's depth is set against its mean over eight O, or two atoms of that metal, drawn at random from the perfect cell, and the difference is added to the initial-state shift. A defect's cell is aligned with the perfect one on the levels of the half of the atoms that lie furthest from the defect. The atoms described are any hydroxyl's O, the nearest metal to any H on metal and, where electrons are trapped, the nearby metal or pair of metals whose spheres gain most s electrons in r²SCAN. Beside an H, those must also match the metals that hold the electrons in our DFT code. If that leaves no O or no metal, the most changed one is added, which is that within 4 Å whose 1s level the defect moves most, up or down. In, Ga and Zn count as bonded to O within 2.65, 2.35 and 2.5 Å, and to H within 2.45, 2.2 and 2.25, and H to O within 1.3.", "film's_making": "The film is modelled by 8 cubic, periodic and stoichiometric cells of 171 atoms, with no surface and no hydrogen of their own. A learned potential cooled each from a melt, at 10 K/ps from 1,900 to 700 K, at no pressure. r²SCAN relaxed the cells to zero pressure, though a cube keeps a shear stress of about 1 GPa, and aged them: it put a vacancy (neutral, and +2) or a proton at each O, or a hydride beside each metal atom, relaxed, undid that and relaxed again, and kept any form that was over 0.04 eV lower with no O–O or metal–metal bond. A wider search can still find lower ones. A sputtered or ALD film isn't made so, and its structure may differ.", "known_errors": "An initial-state shift can have the wrong sign beside a defect: in our first 450 or so defects, r²SCAN's hole added 0.4 to 1.0 eV at a hydroxyl, and took 0.3 to 1.0 eV from a metal with trapped electrons, 0.2 ± 0.1 from a hydride's metal and 0.1 ± 0.2 from an O beside a vacancy. Beside a charged defect that was alone, with no free carriers, the shifts would be roughly 0.2 eV higher for each positive charge and lower for each negative one, which can be 100% of them, and that isn't added. The few drawn atoms leave the zero of the shifts with a hole unsure by about 0.04 eV, or 8% of a shift of 0.5 eV. In five defects' cells, a cutoff of 600 eV or four k-points moved r²SCAN's shifts by at most 0.01 eV, or 2% of their mean size. Between gases, such shifts were within about 5% of those of PySCF with all electrons, though each metal had only two or three gases. No larger cell was tried, and no second code has repeated a film.", "lab_check": "Against hydroxyls' measured O 1s shifts in eight crystalline hydroxides and oxyhydroxides, r²SCAN's were 14% (0.16 eV) off on average, mostly too small, which passes our bar of 25%. LAK's and HSE06's were 12% off. In amorphous InGaZnO₄, ZnGa₂O₄ and ZnAl₂O₄, seven separations of O 1s from a metal's line, less the same in that metal's own oxide, were 92% (0.23 eV) off in r²SCAN, which misses that bar, though the sources themselves scatter by 0.1 to 0.3 eV. The shifts of metal–metal bonds in GaSe and InSe had the right sign and were 33% too small, but are too few for a test. No shift at a vacancy or a hydride was checked.", "series": "XPS shifts: pairs of H in oxygen vacancies in amorphous In–Ga–Zn oxide (In:Ga:Zn = 1:2:1)", "cell": {"name": "cell 5, site 157", "atoms_with_no_defect": "In18 Ga36 Zn18 O99", "side_Å": 13.03, "film's_density_g/cm³": 5.66}, "charge": "+2", "hydrogen_is": "one H on metal and a hydroxyl", "metals_about_the_vacant_site_in_the_perfect_film": "In2GaZn", "atoms_within_4_Å_of_the_defect_or_described_below,_by_their_numbers_in_this_cell,_xyz_in_Å": "the vacant site: 0.02 -0.22 -0.42; H 170: 0.00 0.00 0.00; H 171: 3.02 -2.31 -1.99; O 149: 2.64 -1.73 -1.30; Zn 68: -1.18 1.31 -0.04; In 2: 1.15 0.03 1.62; In 13: 0.55 -2.32 -0.77; O 77: 4.40 -3.89 -3.13; Ga 33: -0.31 0.26 -2.85; O 103: -0.15 -1.55 -2.62; O 132: -1.53 1.32 -1.93; O 166: 1.34 1.08 -2.43; In 7: 3.16 0.36 -1.44; O 147: 1.31 -2.10 1.20; O 165: -2.61 0.44 0.90; O 88: 3.90 -4.44 -0.31; O 154: 2.81 0.69 0.54; In 4: 3.15 -3.03 0.95; Zn 65: 5.37 -4.27 -1.46; O 134: -0.35 -0.71 3.00; O 153: 1.68 -3.92 -4.31; O 74: 0.81 2.01 2.26; O 148: 1.05 -4.32 -0.57; Ga 31: 3.09 -4.98 -3.76; O 145: -0.77 3.15 0.46; Ga 19: -2.13 -0.29 2.54; O 168: -1.36 -3.22 -0.98; O 121: 5.23 0.07 -0.95; Ga 27: 2.45 -5.47 -0.63; O 161: -2.12 -2.31 1.63; O 108: 5.16 -2.41 1.05; In 16: 5.92 -3.09 -4.21; Zn 55: 1.06 -2.24 -5.23; Ga 28: -2.87 -2.70 -0.06; Zn 58: 1.09 3.53 1.09; O 82: 2.64 -6.16 -2.32; O 87: -3.65 -1.36 -1.06; O 112: 4.93 -1.72 -5.38; In 8: -0.15 -2.83 2.81", "atoms": [{"line": "O 1s of atom 149", "is": "a hydroxyl's O", "neighbours_(and_how_many_O_each_metal_has)": "In at 2.16 Å (5 O), In at 2.24 Å (5 O), In at 2.65 Å (5 O); H at 0.974 Å", "from_the_defect_Å": 0.97, "in_the_perfect_film": "In at 2.07 Å (5 O), In at 2.12 Å (6 O), In at 2.20 Å (5 O)", "moved_from_there_Å": 0.24, "initial-state_shift_in_r²SCAN_eV": 1.45, "of_which_the_change_from_the_perfect_film_eV": 2.02, "shift_with_the_hole_eV": {"r²SCAN": 1.87, "LAK": 2.04, "HSE06": 1.93}}, {"line": "Zn 2p of atom 68", "is": "the nearest metal to an H on metal", "neighbours": "O at 1.92, 1.93 and 1.94 Å; H at 1.76 Å; nearest metal Zn at 3.12 Å", "from_the_defect_Å": 1.76, "in_the_perfect_film": "O at 1.92, 1.93, 1.96 and 1.99 Å; nearest metal Ga at 2.90 Å", "moved_from_there_Å": 0.07, "initial-state_shift_in_r²SCAN_eV": 0.61, "of_which_the_change_from_the_perfect_film_eV": 0.77, "shift_with_the_hole_eV": {"r²SCAN": 0.19, "LAK": 0.13, "HSE06": 0.18}}], "other_atoms_within_4_Å": {"columns": "the atom (and its neighbours), its distance from the defect in Å, its initial-state shift in r²SCAN, and the change in that from the perfect film, in eV", "rows": ["In 2 (5 O and 1 H, was 6 O) 1.99 0.08 0.36", "In 13 (5 O, was 6 O) 2.20 0.74 1.06", "O 77 (InGaZn) 2.38 0.20 0.18", "Ga 33 (4 O, was 5 O) 2.50 0.00 0.18", "O 103 (InGa2, was InGa2Zn) 2.59 0.93 0.32", "O 132 (Ga2Zn) 2.66 0.34 0.46", "O 166 (InGa2) 2.73 0.61 0.54", "In 7 (5 O) 2.73 0.68 0.54", "O 147 (In4) 2.75 0.98 0.97", "O 165 (Ga2Zn) 2.80 0.01 0.07", "O 88 (InGaZn) 2.85 -0.16 0.30", "O 154 (In2Zn) 2.95 -0.25 0.39", "In 4 (5 O) 3.03 0.68 0.60", "Zn 65 (4 O) 3.10 -0.09 0.14", "O 134 (In3Ga, was In2Ga) 3.10 0.14 0.39", "O 153 (Ga2Zn) 3.13 -0.03 0.09", "O 74 (InGaZn) 3.13 -0.21 0.06", "O 148 (InGaZn) 3.15 -0.27 0.27", "Ga 31 (4 O) 3.21 -0.04 0.09", "O 145 (InZn3) 3.27 0.43 0.07", "Ga 19 (5 O) 3.33 0.04 0.17", "O 168 (InGa2Zn) 3.35 0.12 0.03", "O 121 (In2Ga) 3.41 0.12 0.22", "Ga 27 (4 O) 3.49 -0.21 0.19", "O 161 (In2Ga2) 3.54 0.24 0.12", "O 108 (In2Ga) 3.72 0.58 0.23", "In 16 (5 O) 3.73 0.39 -0.05", "Zn 55 (4 O) 3.79 0.90 0.29", "Ga 28 (4 O) 3.83 -0.44 -0.24", "Zn 58 (4 O) 3.85 0.43 0.01", "O 82 (Ga3) 3.88 0.67 0.13", "O 87 (Ga2Zn) 3.90 -0.30 -0.14", "O 112 (InGaZn) 3.93 -0.50 -0.10", "In 8 (6 O) 3.99 0.07 0.41"]}, "initial-state_shifts_in_r²SCAN_of_the_cell's_97_O_other_than_a_hydroxyl's": {"mean_change_from_the_perfect_film_of_the_20_within_4_Å_eV": 0.23, "greatest_eV": {"here": 1.11, "at_the_same_sites_in_the_perfect_film": 1.03}, "number_over_+0.8_eV": {"here": 7, "at_the_same_sites_in_the_perfect_film": 4}}, "rough_addition_to_the_shifts_beside_the_defect_if_it_were_alone,_with_no_background_or_free_carriers,_as_a_point_charge_in_the_film's_calculated_static_permittivity_eV": 0.43, "mean_seconds_for_one_hole_on_16_vCPUs,_with_the_last_two_starting_from_r²SCAN's_orbitals": {"the start in PBEsol": 251, "r²SCAN": 368, "LAK": 445, "HSE06": 2430}, "run_times": ["r²SCAN ground state, with core levels and field gradients, in VASP, 2 runs (171 to 172 atoms): 551 to 725 s each on 16 vCPUs (AMD EPYC, Intel Xeon).", "single points with a core hole in r²SCAN, then LAK, then HSE06, in VASP, 2 runs (172 atoms): 3,433 to 3,560 s each on 16 vCPUs (Intel Xeon).", "LAK ground state, with core levels and field gradients, in VASP (172 atoms): 1,583 s on 16 vCPUs (AMD EPYC).", "HSE06 ground state, with core levels and field gradients, in VASP (172 atoms): 3,127 s on 16 vCPUs (AMD EPYC)."]}